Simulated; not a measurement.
{"formula": "CoGaV3Se8", "space_group": "R3m", "property": "lattice thermal conductivity", "of": {"temperature_K": 300}, "method": {"name": "the phonons' Boltzmann equation with three-phonon, four-phonon and isotope scattering but none by spins, and wave-like tunnelling between branches, on forces from r²SCAN", "program": "The DFT code, phono3py 4.13 and FourPhonon 1.3, with our own scripts for the force constants", "known_error": "In our test of r²SCAN near 300 K on 44 crystals that are bonded in three dimensions, it lay typically 13% above single crystals' measured values and 50% above polycrystals', and one in ten was off by a factor of 2. None of those was a metal or a magnet, or held hydrogen."}, "notes": ["The crystal is taken as perfectly ordered, and any mixing of its elements on one kind of site, as in a solid solution, would usually lower the conductivity, and greatly if their masses differ widely.", "The conductivity is a mean over directions, for the perfect lattice as it is at 0 K, whether or not that survives to this temperature.", "The force constants were fitted to the forces in 54 randomly displaced supercells, with Born charges found by perturbation theory with PBEsol+U, on the crystal as relaxed in that, with a U of 3.32 eV on Co and 2.4 eV on V.", "The forces are those of the antiferromagnetic state that was calculated, at 0 K. Heat that the spins carry is left out, and so is their scattering of phonons. That scattering would lower the lattice's part, above all where the spins are disordered. In our test at 300 K, MnF₂, MnO and MnTe, and NiO and Fe₂O₃ with a U, came out at 0.7 to 1.4 times their measured conductivities, but Cr₂O₃ at 3.4 times.", "The strongest bonds set the cubic forces' share, which says little of a loosely held atom.", "The carriers' medians are weighted by the heat that each mode carries, and that of the free path needn't be the product of the other two. These medians follow whichever modes still carry the heat, so more scattering can raise them.", "Branches are counted from the lowest at each wavevector.", "The phonons' mesh has 729 wavevectors, and a listed mode's share of the heat is that of all its equivalent wavevectors together. The modes nearest Γ also stand for the longer waves that the mesh misses, so their shares, and those of the lowest frequencies, depend on the mesh.", "Tunnelling between branches is in the conductivity, and is left out of the shares of the heat and of the medians.", "An element's sites are numbered in the order in which the structure lists them.", "The heat capacity and the diffusivity too are the vibrations' alone.", "Wavevectors q are in the reciprocal axes of the conventional cell.", "The remaining notes are on the crystal's structure and ground state.", "r²SCAN's large moments can open a gap in a chalcogenide or pnictide of Fe, Co or Ni that is really a metal, as FeSe is, though a real gap may also be over twice as wide.", "r²SCAN can choose the wrong magnetic order, or give one to a crystal that really has none."], "structure": {"cell": {"a": 7.258, "c": 17.55}, "sites": [["Co", "3a", 0, 0, 0], ["Ga", "3a", 0, 0, 0.4107], ["V", "9b", 0.1431, 0.8569, 0.8694], ["Se", "3a", 0, 0, 0.2708], ["Se", "3a", 0, 0, 0.7756], ["Se", "9b", 0.1492, 0.8508, 0.1143], ["Se", "9b", 0.1597, 0.8403, 0.6103]], "relaxed_in": "r²SCAN", "starting_structure": "a calculated one, made by putting other elements into a structure from the Materials Project or the Crystallography Open Database and relaxing it with the learned potential PET-OMat"}, "values": {"conductivity_W_per_m_K": 5.5, "conductivity_by_axis_W_per_m_K": {"a": 6.1, "b": 6.1, "c": 4.3}, "isotopically_pure_conductivity_W_per_m_K": 5.6, "conductivity_in_100_nm_grains_W_per_m_K": 2.8, "conductivity_by_axis_within_one_100_nm_grain_W_per_m_K": {"a": 3.1, "b": 3.1, "c": 2.3}, "frequency_below_which_heat_is_carried_in_100_nm_grains_cm-1": {"50%": 53, "90%": 90}, "percent_of_heat_by_the_lowest_three_branches_in_100_nm_grains": 87, "lattice_thermal_diffusivity_mm2_per_s": 2.9, "isochoric_heat_capacity_MJ_per_m3_K": 1.88, "heat_carriers": {"median_free_path_nm": 85, "median_speed_km_per_s": 2.6, "median_lifetime_ps": 30, "percent_of_heat_capacity_that_carries_half_the_heat": 0.64}, "frequency_below_which_heat_is_carried_cm-1": {"50%": 43, "90%": 70}, "percent_of_heat_by_frequency_cm-1": {"0 to 20": 13, "20 to 30": 20, "30 to 40": 15, "40 to 50": 13, "50 to 60": 18, "60 to 70": 11, "70 to 80": 4, "80 to 90": 1, "90 to 100": 1, "over 100": 4}, "percent_of_heat_by_branch": {"1": 27, "2": 39, "3": 27, "4": 1, "5": 0, "6": 1, "7 to 39": 4}, "modes_that_carry_the_most_heat": [{"branch": 3, "at": "q = (1/9, 0, 0)", "equivalent_wavevectors": 6, "frequency_cm-1": 28, "speed_km_per_s": 4.6, "lifetime_ps": 88, "percent_of_heat": 7.4}, {"branch": 2, "at": "q = (1/9, 0, 0)", "equivalent_wavevectors": 6, "frequency_cm-1": 16, "speed_km_per_s": 2.8, "lifetime_ps": 180, "percent_of_heat": 5.5}, {"branch": 1, "at": "q = (1/9, 0, 0)", "equivalent_wavevectors": 6, "frequency_cm-1": 14, "speed_km_per_s": 2.3, "lifetime_ps": 170, "percent_of_heat": 3.6}, {"branch": 1, "at": "q = (0, 1/9, 1/3)", "equivalent_wavevectors": 6, "frequency_cm-1": 24, "speed_km_per_s": 2.7, "lifetime_ps": 92, "percent_of_heat": 2.5}, {"branch": 3, "at": "q = (1/9, 0, 1/3)", "equivalent_wavevectors": 6, "frequency_cm-1": 38, "speed_km_per_s": 4.2, "lifetime_ps": 32, "percent_of_heat": 2.1}, {"branch": 2, "at": "q = (0, 1/9, 1/3)", "equivalent_wavevectors": 6, "frequency_cm-1": 24, "speed_km_per_s": 2.9, "lifetime_ps": 69, "percent_of_heat": 2.1}, {"branch": 3, "at": "q = (1/9, 1/9, 1/3)", "equivalent_wavevectors": 12, "frequency_cm-1": 51, "speed_km_per_s": 4.0, "lifetime_ps": 22, "percent_of_heat": 2.1}, {"branch": 3, "at": "q = (1/9, 1/9, 0)", "equivalent_wavevectors": 6, "frequency_cm-1": 46, "speed_km_per_s": 4.2, "lifetime_ps": 35, "percent_of_heat": 1.9}], "heat_capacity_weighted_anharmonic_linewidth_percent_of_frequency": 1.1, "cubic_forces_at_classical_thermal_displacements_percent_of_harmonic": 17, "four_phonon_percent_of_heat_carrying_phonons_scattering": 3, "tunnelling_percent_of_conductivity": 2}, "ground_state": {"method": "r²SCAN", "program": "dft", "energy_above_hull_meV_per_atom": 0, "magnetic_order": "antiferromagnetic"}, "notes_on_the_results": {"notes": ["The conductivity would be 3% higher without four-phonon scattering, and unchanged in the relaxation-time approximation.", "Our own correction for the longest sound waves, which phono3py's mesh samples poorly, gives 14% of the conductivity.", "The grains' walls are taken to scatter every phonon. The conductivity in grains includes 0.10 W/(m K) of tunnelling, which was calculated again with the walls' scattering added to the modes' widths. The values by axis within one grain include tunnelling.", "By the fitted force constants, the lowest optical mode at Γ is 82 cm⁻¹, with 74% of its kinetic energy on Se (56% on Se4 and 10% on Se2) and 16% on Co; and the lowest mode of the waves that double the cell, at q = (0, 0, 3/2), is 45 cm⁻¹, moving the atoms mostly perpendicular to c, with 71% of its kinetic energy on Se (28% on Se4 and 23% on Se3) and 21% on V. A mode can be low because its atoms are heavy, so these shares needn't show which atom is held most loosely.", "A separate calculation of its harmonic spectrum, by frozen waves, found no imaginary mode at its own wavevectors."]}, "run_times": {"this_property": ["Drawing of randomly displaced supercells: 2 s on 4 vCPUs (AMD EPYC).", "r²SCAN single point, 58 runs (spin-polarised): from 54 s (78 atoms, 6 k-points) to 4.1 min (130 atoms, 2×2×2 k-mesh) on 16 vCPUs, summing to 2.0 h.", "PBEsol+U single point, 4 runs (26 atoms, spin-polarised): from 27 s (25 k-points) to 91 s (128 k-points) on 4 vCPUs (Intel Xeon 6975P-C), summing to 4.0 min.", "PBEsol+U search for the lowest filling of the orbitals (26 atoms, 4 k-points, spin-polarised, light settings): 30 s on 4 vCPUs (Intel Xeon 6975P-C).", "PBEsol+U relaxation (26 atoms, 32 k-points, spin-polarised, 6 steps): 2.2 min on 4 vCPUs (Intel Xeon 6975P-C).", "PBEsol+U single point with band energies, 2 runs (26 atoms, 108 k-points, spin-polarised): 4.0 min (bands at 22 k-points) and 4.2 min (bands at 36 k-points) on 4 vCPUs (Intel Xeon).", "PBEsol+U DFPT permittivity and Born charges with their ground state (26 atoms, 108 k-points, 144-point k-mesh for the field's response in a reduced basis, spin-polarised): 17 min on 32 vCPUs (AMD EPYC).", "phono3py and FourPhonon, phonon Boltzmann transport with three-phonon scattering and randomly sampled four-phonon processes, after a fit of force constants to given forces (13 atoms, 729 three-phonon q-points): 4.8 min on 16 vCPUs (Intel Xeon).", "Together these used 44 vCPU-hours."]}}